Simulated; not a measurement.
{"formula": "PrAlO3", "space_group": "R-3c", "property": "the elastic constants, and the bulk, shear and Young's moduli", "method": {"name": "small strains, starting from the crystal as relaxed in revTPSS", "program": "VASP 6.6.1", "run_in": "revTPSS", "as_run": ["VASP strained the relaxed crystal, in revTPSS."], "in_general": "The cell is strained slightly along each independent direction, its atoms are relaxed, and the elastic constants are read from the stresses, in the ground state's own method and magnetic order. The moduli are Hill's means for a dense polycrystal at 0 K. They say how a perfect crystal gives at first, and nothing of when it yields or breaks. Our DFT code, VASP or ABINIT gives the forces and stresses, and our own scripts fit the constants to them. Outside our DFT code they also relax the atoms, and they correct VASP's stress for its cutoff.", "caveats": ["Our PAW files hold the 4f electrons of Pr in the core, as those of a trivalent ion, so its 4f moments and levels are left out unless a method treats that shell by name."]}, "notes": ["VASP strained the relaxed crystal, in revTPSS."], "values": {"bulk_modulus_in_GPa": 197, "shear_modulus_in_GPa": 120, "Young's_modulus_in_GPa": 299}, "structure": {"cell": {"a": 5.354, "c": 12.991}, "sites": [["Pr", "6a", 0, 0, 0.25], ["Al", "6b", 0, 0, 0], ["O", "18e", 0.4574, 0, 0.25]], "relaxed_in": "revTPSS", "starting_structure": "a calculated one from the Materials Project"}, "notes_on_the_results": {"notes": ["Elastic constants in GPa (atoms relaxed under strains of about 1%, x along a and y in the plane of a and b): C₁₁ = 357, C₁₂ = 133, C₁₃ = 94.9, C₃₃ = 412, C₄₄ = 125, C₁₄ = 37.8.", "A polycrystal, by Hill's mean: bulk modulus 197 GPa, shear modulus 120 GPa, Young's modulus 299 GPa, Poisson's ratio 0.25."]}, "run_times": {"this_calculation": ["The learned potential PET-OMat, finite-difference Hessian to precondition DFT's relaxation, 5 runs (10 atoms): 8 to 15 s each on 4 vCPUs (Intel Xeon), summing to 55 s.", "VASP, revTPSS relaxation in a fixed cell for the elastic constants, 5 runs (10 atoms, 6×6×6 k-mesh): from 67 s (2 steps) to 3.8 min (4 steps) on 16 vCPUs, summing to 15 min.", "Together these used 4.1 vCPU-hours."]}}